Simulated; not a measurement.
{"formula": "Sr2FeRhO6", "space_group": "R-3", "property": "magnetic ground state among collinear orders", "method": {"name": "r²SCAN+U (U = 2.5 eV on Fe)", "program": "dft", "known_error": "On oxides and halides with a U in our tests, it told rightly whether a magnet has a net moment or is an antiferromagnet in 158 of 184, missed measured ordered moments by 0.3 μB on average, and gave an order to 10 of 11 that really have none. Its competing phases and elements may have used any of our builds. Put on one zero, their energies agreed within 0.13 meV per atom in nine of ten, but about one magnetic run in fifty ended in another state."}, "notes": ["The moments are spins alone, and a site's is that within a sphere whose radius is about 0.4 of its atom's shortest bond. That holds only a third to three quarters of a 4d or 5d ion's spin."], "caution": "Some of these results are doubtful; see the notes after them.", "structure": {"cell": {"a": 5.559, "c": 13.509}, "sites": [["Sr", "6c", 0, 0, 0.25], ["Fe", "3a", 0, 0, 0], ["Rh", "3b", 0, 0, 0.5], ["O", "18f", 0.0034, 0.4672, 0.2494]], "relaxed_in": "r²SCAN+U (U = 2.5 eV on Fe)", "starting_structure": "a calculated one, made by putting other elements into a structure from the Materials Project or the Crystallography Open Database and relaxing it with the learned potential PET-OMat"}, "values": {"magnetic_order": "ferromagnetic", "kind_of_order_is_decided_in_this_method": true, "net_moment_μB_per_formula_unit": 7.0, "magnetisation_T": 0.68, "site_moments_μB": {"Fe": 3.91, "Rh": 1.03, "O": 0.24}, "spin_polarisation_at_fermi_level_percent": -100, "whole_band_gap_of_the_insulating_spin_eV": 2.32, "list_of_orders": [{"order": "parallel spins", "energy_meV_per_magnetic_atom": 0}, {"order": "spins opposed in 1/6 of the Fe–Rh pairs at 3.92 Å, 1/3 of the Fe–Fe pairs at 5.53 Å and 1/3 of the Rh–Rh pairs at 5.53 Å", "energy_meV_per_magnetic_atom": 15.0}, {"order": "spins opposed in half of the Fe–Rh pairs at 3.92 Å, all of the Fe–Fe pairs at 5.53 Å and none of the Rh–Rh pairs at 5.53 Å", "energy_meV_per_magnetic_atom": 18.2}, {"order": "Fe opposed to Rh (spins opposed in all of the Fe–Rh pairs at 3.92 Å, none of the Fe–Fe pairs at 5.53 Å and none of the Rh–Rh pairs at 5.53 Å) (0.8 μB on Rh)", "energy_meV_per_magnetic_atom": 106}]}, "ground_state": {"method": "r²SCAN+U", "program": "dft", "energy_above_hull_meV_per_atom": 0}, "notes_on_the_results": {"notes": ["By their coarse meshes of k-points, the list's energies can be several meV off.", "The polarisation is averaged over about 0.1 eV, and is negative since it favours the minority spin.", "The pairs that O bridges at over 140° are Fe–O–Rh at 3.92 Å (169°).", "This is the lowest state found from 13 collinear starts. The list's distances and energies, per Fe or Rh atom, are from rougher runs with fewer k-points, on the structure relaxed from parallel spins. With the two compared states relaxed and with the full k-points, the best other state of short period (spins opposed in half of the Fe–Rh pairs at 3.92 Å, 1/3 of Fe–Fe at 5.53 Å and 1/3 of Rh–Rh at 5.53 Å) lies 23 meV per Fe or Rh atom higher. An order that turns over less often, as with two layers up and two down, or unevenly, as with one spin in four, lies closer to parallel spins, at +11.3 meV per Fe or Rh atom with the full k-points, but isn't counted as the best other state. At least one more order whose period is longer than the shortest in its direction lies closer too, and isn't counted either. The list leaves out further states, from +33 up.", "The best other state, which lay at +33 meV per Fe or Rh atom in the rougher runs, has relaxed into a structure that differs from the ground state's by a strain of up to 0.8% and shifts of up to 0.15 Å. A start with parallel spins that is relaxed from there reaches no clearly lower form.", "The Rh ions lie on a symmetry axis and, by a rough count from the net moment, may have their d level partly filled. Uniform strains that split it led to no clearly lower state, but no run started from a Jahn–Teller distortion that alternates from ion to ion. So r²SCAN+U could have missed a gap that needs such a distortion, or an order of the orbitals or charges.", "The electrons with a U may settle in several states, and this is the lowest that a search found in this cell.", "It is a half-metal, with its gap in the majority spin.", "The crystal comes out as a metal with its U, which suits insulators: a U favours moments, and an order of charges or orbitals that would open a gap can be missed.", "The ground state leaves out spin–orbit coupling, which is strong on Rh, and can change or remove the moments, and with them the order and any gap."]}}